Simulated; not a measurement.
{"property": "core-level binding energies and their shifts (XPS)", "surface": "β-Si₃N₄(0001) with 6.0 OH and 6.0 NH per nm²", "species": "What this step leaves on the surface.", "step": "First ligand exchange, on β-Si₃N₄(0001) with 6.0 OH and 6.0 NH per nm²: SiMe₃(NMe₂) binds at O–H and loses NMe₂ as HNMe₂", "equation": "O–H* + SiMe₃(NMe₂) → O–SiMe₃* + HNMe₂", "notation": "A star marks what is bound to the surface. Me is methyl and NMe₂ is dimethylamido.", "molecules": ["SiMe₃(NMe₂), (dimethylamino)trimethylsilane (DMATMS)", "HNMe₂, dimethylamine"], "structure_from": "r²SCAN+rVV10 in our DFT code relaxed it, after a search with a learned potential. In that functional the step's energy is -1.02 eV, where a negative one is downhill. That doesn't show that the step occurs, and the product may have lower forms.", "series": ["Core levels after a step on several surfaces: SiMe₃(NMe₂) binds at X–H and loses NMe₂ as HNMe₂, changing the surface"], "slab": "The slab was cut from the bulk crystal, with five atomic planes. Its lowest layers are held at the bulk's places, and their cut bonds are capped with H. Its top was annealed with the learned potential PET-MAD-S 1.6, and r²SCAN+rVV10 then chose among several forms. Here its cell has 46 Si, 60 N, 9 O, 44 H and 3 C in all, on 1.50 nm², which makes 0.67 of the added species per nm². The crystal's own narrow channels run straight through the slab, to its held back. Its lowest empty level lies at its back. The clean face is metastable, as a rearranged form of a slab of 150 atoms lies about 5.2 eV lower in r²SCAN+rVV10.", "definition": "A binding energy is the energy that takes one electron out of that atom's core shell, with the other electrons relaxed and the nuclei held, as in the main line of an X-ray photoelectron spectrum (XPS). It counts from the clean face's vacuum level, with the substrate's own lines held where they are on the clean face, as spectra are aligned in practice. A measured spectrum counts from the sample's Fermi level, and so lies several eV lower, so it's the distances between the lines here, the substrate's included, that compare with one. A shift is this line less the other, so that a positive one is a higher binding energy. Its initial-state part is the change in the depth of the shell's Kohn–Sham level without a hole, and its final-state part is the rest, which is negative where the hole is better screened. Satellites, multiplets and vibrations are left out.", "method": "Plane-wave PAW DFT in VASP 6.6.1, in r²SCAN, HSE06 and PBEsol, all on that one structure, with a cutoff of 450 eV, real-space projectors, Gaussian smearing of 0.05 eV, the Γ point, and the Coulomb kernel cut off across the vacuum. The PAW files are Si_GW, N_GW, O, H and C. Each energy is the difference of two self-consistent total energies, with and without the hole (ΔSCF). The hole is spherical and has no spin, and the rest of the core is frozen. The runs have no spin. The electron leaves the slab. Our own classical correction turns the thin slab, with a hole in every cell, into a thick solid with one hole. It treats the hole as a charge in a layered dielectric (after Komsa and Pasquarello, Phys. Rev. Lett. 110, 095505, 2013), whose permittivity is the slab's own answer to a field in r²SCAN. With a hole the bands' fillings are held, with few or no empty bands, so VASP's warnings of too few bands and of their order are expected. The energy is minimised until a step gains under 3 meV, or for at most 16 steps (twice, if those still gain over 30), in PBEsol from the ground state's orbitals, and then in each other functional from the last one's. That aims at the state which grows out of the ground state, though where the hole pulls an empty level down, electrons can drift into it. Charges are Bader's, from critic2, and count the hole's own. They're only a rough guide to a shift, since a hole makes its atom's basin swell, and the border between two atoms of one element moves easily. So a species' gain of Bader electrons overstates what the hole draws from the slab, most of all where its atom is bonded to the surface. A bond here is a distance within about 0.4 Å of the sum of two covalent radii. For H that is 0.3 Å, so a line's fragment may be named without an H that bridges to the surface.", "scale": "The calculation gives only differences, so each functional is made to match one measured line of each element, which no shift depends on: Si 2p3/2 at 107.1 eV in SiH4 gas (our estimate from the 107.3 eV that Ozaki et al., 2016 give for Si 2p, which we take for the doublet's centre); C 1s at 290.84 eV in CH4 gas (as given by Wang and Chong, 2025); O 1s at 539.9 eV in H2O gas (as given by Ozaki et al., 2016); N 1s at 405.52 eV in NH3 gas (as given by Jana and Herbert, 2023).", "known_errors": "Our lab check was on OH, water and small molecules on oxides, half of them on TiO₂. r²SCAN missed 14 measured shifts between two lines of one element in one sample by 0.30 eV on average, or 11% of their mean size (HSE06 by 0.31 eV and PBEsol by 0.29 eV), and by 1.1 at most, and had the right sign in 14 of the 14 of 0.2 eV or more. It missed 4 distances between lines of unlike elements by 0.34 eV on average, or 0.16% (HSE06 by 0.26 eV and PBEsol by 0.53 eV), and by 0.5 at most. That met our own marks. It had no case like this one, with such a species on this sort of substrate, so these values' errors may be larger. On the molecules by which we chose the PAW files, r²SCAN's shifts differed on average from those of all-electron PySCF, whose whole core relaxes, by 0.18 eV for Si (7%; 6 molecules; 0.11 eV in the final-state part alone), 0.05 eV for C (1%; 10 molecules; 0.03 eV in the final-state part alone), 0.03 eV for O (2%; 8 molecules; 0.05 eV in the final-state part alone) and 0.04 eV for N (1%; 8 molecules; 0.02 eV in the final-state part alone). In tests on a few insulators and semiconductors, a line moved by 0.03 eV on average and 0.16 at most with the holes twice as far apart, at the same coverage (21 holes, in PBEsol); by 0.03 eV on average and 0.10 at most with a thicker slab (9 holes, in PBEsol); by 0.01 eV on average and 0.08 at most with a finer k-mesh (15 holes, in PBEsol); by 0.03 eV on average and 0.13 at most with a cutoff of 600 eV and exact projectors (9 holes, in r²SCAN). Between our thin slabs of one compound, the distance of the substrate's own lines from each other varies by up to about 0.4 eV (0.7 in SrTiO₃). No shift of a surface species from a free molecule was checked against measurements, and such a one also has the error of the face's vacuum level. The lines are for this coverage, and include the field of the species in the other cells. In three PBEsol tests outside metals, a quarter of the coverage moved a line by 0.14 to 0.37 eV, or 14 to 27% of the species' change to the vacuum level. A line also depends on its structure: bonds 0.02 Å shorter moved one molecule's Hf 4f by 0.22 eV.", "substrate": {"about": "Its own lines are of a hole on one atom near the clean slab's middle, which is only 4 Å under its outermost atoms, moved by their initial-state shifts to the mean of that element's atoms there.", "binding_energy_eV": {"Si 2p3/2": {"r²SCAN": 107.09, "HSE06": 107.14, "PBEsol": 106.93}, "N 1s": {"r²SCAN": 402.82, "HSE06": 402.9, "PBEsol": 402.92}}, "standard_deviation_of_those_atoms'_levels_in_r²SCAN_eV": {"Si": 0.03, "N": 0.1}, "electronic_permittivity_in_the_slab's_middle_in_r²SCAN": 4.0, "change_of_the_vacuum_level_from_the_clean_face's_in_r²SCAN_eV": -0.45}, "lines": [{"line": "Si 2p3/2", "atom": "Si1", "which_is": "Si in C3H9Si, bonded to 3 C, and to O of the surface", "atoms_like_it_with_itself": 1, "bond_lengths_ang": {"C": [1.86, 1.86, 1.86], "surface O": [1.67]}, "height_over_the_clean_face's_outermost_heavy_atom_ang": 1.6, "binding_energy_eV": {"r²SCAN": 106.5, "HSE06": 106.53, "PBEsol": 106.44}, "shifts": [{"from": "the substrate's own line", "eV": {"r²SCAN": -0.59, "HSE06": -0.62, "PBEsol": -0.48}, "initial-state_part_in_r²SCAN_eV": -1.22, "final-state_part_in_r²SCAN_eV": 0.63}, {"from": "free SiMe3(NMe2)'s Si bonded to N and 3 C", "eV": {"r²SCAN": 0.64, "HSE06": 0.65, "PBEsol": 0.58}, "initial-state_part_in_r²SCAN_eV": 1.37, "final-state_part_in_r²SCAN_eV": -0.73}], "in_r²SCAN": {"bader_charge_without_and_with_the_hole_e": [2.91, 2.2], "species'_gain_of_bader_electrons_with_the_hole": 0.2, "correction_for_the_hole's_images_already_included_eV": 2.37}}, {"line": "C 1s", "atom": "C2", "which_is": "C in C3H9Si, bonded to 3 H and Si", "atoms_like_it_with_itself": 3, "bond_lengths_ang": {"H": [1.09, 1.09, 1.09], "Si": [1.86]}, "height_over_the_clean_face's_outermost_heavy_atom_ang": 2.2, "binding_energy_eV": {"r²SCAN": 289.65, "HSE06": 289.68, "PBEsol": 289.67}, "shifts": [{"from": "free SiMe3(NMe2)'s C bonded to 3 H and Si", "eV": {"r²SCAN": -0.02, "HSE06": -0.01, "PBEsol": -0.07}, "initial-state_part_in_r²SCAN_eV": 0.81, "final-state_part_in_r²SCAN_eV": -0.83}], "in_r²SCAN": {"bader_charge_without_and_with_the_hole_e": [-0.77, -1.42], "species'_gain_of_bader_electrons_with_the_hole": 0.08, "range_of_the_like_atoms'_initial-state_shifts_from_this_one_eV": [-0.08, 0.03], "correction_for_the_hole's_images_already_included_eV": 2.43}}, {"line": "O 1s", "atom": "O3", "which_is": "surface O bonded to Si, and to Si of the species", "atoms_like_it_with_itself": 1, "bond_lengths_ang": {"Si": [1.62], "species Si": [1.67]}, "hydrogen_bonds": ["accepted from N, 2.18 Å from the H"], "height_over_the_clean_face's_outermost_heavy_atom_ang": 0.0, "binding_energy_eV": {"r²SCAN": 537.29, "HSE06": 537.24, "PBEsol": 537.31}, "in_r²SCAN": {"bader_charge_without_and_with_the_hole_e": [-1.65, -0.94], "correction_for_the_hole's_images_already_included_eV": 2.17}}], "agreement_of_the_functionals": {"shifts_whose_sign_they_agree_on": 2, "shifts_whose_sign_they_disagree_on": 0, "other_shifts_within_0.1_eV_of_zero_in_one_or_more": 1, "their_mean_span": "0.08 eV, or 20% of the shifts' mean size"}, "clean_face's_top_atoms'_binding_energies_in_r²SCAN_eV": ["O bonded to H and Si, 0.0 Å deep: 537.84", "Si bonded to O and 3 N, 1.3 Å deep: 107.32", "Si bonded to 4 N, 2.8 Å deep: 107.23"], "structure": {"about": "In Å, with z along the outward normal. The atoms with lines are numbered, and the rest of the species and the slab's nearest atoms follow.", "cell_ang": [[13.158, 0.0, 0.0], [-6.579, 11.395, 0.0], [0.0, 0.0, 22.0]], "atoms": ["Si1 0.00 0.00 0.00", "C2 1.55 0.87 0.56", "O3 0.00 0.01 -1.67", "H 1.60 1.89 0.20", "H 1.58 0.91 1.66", "H 2.45 0.33 0.24", "C -1.53 0.87 0.60", "H -1.52 0.96 1.69", "H -2.44 0.33 0.33", "H -1.60 1.89 0.19", "C 0.03 -1.78 0.52", "H -0.84 -2.33 0.16", "H 0.05 -1.86 1.61", "H 0.92 -2.30 0.15", "Si -0.55 0.86 -2.94", "H 2.02 0.48 -2.34", "H 0.53 -2.19 -2.18", "H -3.40 0.07 -1.77", "H 3.93 0.63 -1.73", "O 2.25 3.55 -1.65", "O -1.94 -3.84 -1.65", "O -1.93 3.78 -1.64", "N 0.10 2.46 -2.82", "H -2.55 1.80 -2.33", "N -0.13 0.04 -4.41", "H -2.66 -3.19 -1.74", "O -4.31 -0.26 -1.65", "N 0.04 -2.43 -3.04", "N -2.25 1.06 -2.98", "O 2.27 -4.08 -1.62", "O 4.65 -0.02 -1.64", "N 2.48 1.11 -3.00", "H 3.17 3.87 -1.73", "Si 0.56 -1.55 -4.39", "Si 1.79 2.68 -2.95", "H 3.18 -3.77 -1.70", "H -2.66 4.41 -1.73", "Si -0.95 -3.80 -2.95"]}, "run_times": ["the ground state of a slab in VASP, in PBEsol and then r²SCAN and then HSE06, with its answer to a field (162 atoms): 1,456 s on 16 vCPUs (AMD EPYC).", "a core hole of a slab in VASP, in PBEsol and then r²SCAN and then HSE06, 3 runs (162 atoms): 579 to 1,150 s each on 16 vCPUs (AMD EPYC, Intel Xeon)."]}